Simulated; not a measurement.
{"formula": "CaAg6Al4", "space_group": "P-6m2", "property": "Bader charges", "method": {"name": "r²SCAN, with Bader's analysis of the density", "program": "our DFT code", "known_error": "In our tests on over 100 crystals, our DFT code's and VASP's mean charges of an element differed by 0.01 e in the median, and by about 0.3 e at most, in perchlorates, where our DFT code's match a calculation with all the electrons."}, "notes": ["Sites are numbered by element in the order of the structure's list, and are given only where an element's atoms differ by 0.05 e or more.", "A Bader charge is not an oxidation state: in a salt it's usually smaller, and in an alloy it also counts how the atoms share the space.", "Our own script averages the atoms' charges, and gives any maximum of the density on a bond between two like atoms of a non-metal or metalloid to those atoms.", "Electrons between the atoms, as in an electride, count as an atom's unless the density has a maximum there."], "values": {"mean_charges_e": {"Ca": 1.43, "Ag": -0.92, "Al": 1.02}, "charges_of_unlike_sites_e": {"Ag1": -0.87, "Ag2": -0.97, "Al1": 1.3, "Al2": 0.93}, "mean_basin_volumes_Å3": {"Ca": 15.1, "Ag": 23.3, "Al": 12.4}}, "structure": {"cell": {"a": 7.396, "c": 4.317}, "sites": [["Ca", "1a", 0, 0, 0], ["Ag", "3j", 0.5351, 0.4649, 0], ["Ag", "3k", 0.2023, 0.7977, 0.5], ["Al", "1c", "1/3", "2/3", 0], ["Al", "3k", 0.7977, 0.2023, 0.5]], "relaxed_in": "r²SCAN", "starting_structure": "a calculated one from the Alexandria database"}, "ground_state": {"method": "r²SCAN", "program": "our DFT code", "energy_above_hull_meV_per_atom": 78, "magnetic_order": "none"}, "repeats": [{"of": "Bader's analysis", "report": ["The program critic2 divided VASP's r²SCAN density of our DFT code's structure among the atoms by Bader's method.", "Bader charges, in e, as each element's mean: Ca +1.42, Ag −0.92 and Al +1.02.", "Where an element's atoms differ, their charges by site are: Ag1 −0.88, Ag2 −0.96, Al1 +1.29 and Al2 +0.93."]}], "run_times": {"this_property": ["Our DFT code, r²SCAN single point with Bader charges (11 atoms, 588 k-points): 30 s on 4 vCPUs (AMD EPYC)."]}}